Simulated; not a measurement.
{"formula": "Ca2PaScBi4", "space_group": "P2/m", "property": "refractive index and optical absorption", "method": {"name": "r²SCAN+rVV10 by independent particles, moved to HSE06's gap, without excitons, local fields, phonons or spin–orbit coupling", "program": "dft", "known_error": "In our test on PbTe, whose gap spin–orbit coupling nearly closes, this method falsely made it a solar cell of 28% efficiency."}, "notes": ["If p, d or f levels of Pa and Bi form a band edge, spin–orbit coupling mixes them, which can brighten a weak or forbidden transition, though not one that parity forbids, and can shrink the spread between polarisations. r²SCAN+rVV10 misplaces the f levels of Pa, so the transitions from or to them are unreliable.", "The onsets share the error of HSE06's gap. In our three tests on gaps that end in an empty f level, HSE06 without spin–orbit coupling lay 0 to 1.1 eV above the measured optical gap.", "The remaining notes are on the crystal's structure and ground state.", "Few compounds of Pa have been made, so a missing competing phase is likelier than usual.", "The ground state's two gaps alone don't show whether spin–orbit coupling has inverted the bands.", "Without spin–orbit coupling, the gap in r²SCAN+rVV10 of a compound of Pb, Bi or Po can be far wider than the real one, as it is in PbTe and Bi₂Te₃.", "With spin–orbit coupling a gap in r²SCAN+rVV10 is usually too narrow, unless the bands are inverted, so it needn't be nearer the real one than the gap without."], "caution": "Some of these results are doubtful; see the notes after them.", "values": {"refractive_index_at_long_wavelengths": 4.34, "electronic_permittivity": 18.8, "refractive_index_at_589_nm": 3.29, "refractive_index_at_589_nm_by_polarisation": {"along a": 2.93, "along b": 3.57, "perpendicular to the ab plane": 3.51}, "birefringence_at_long_wavelengths": 0.523, "birefringence_at_589_nm": 0.642, "abbe_number": null, "onset_of_direct_absorption_at_1_per_μm_eV": 0.67, "onset_above_band_gap_eV": 0.29, "onset_of_direct_absorption_at_10_per_μm_eV": 1.04, "direct_absorption_at_589_nm_per_μm": 53, "efficiency_of_an_ideal_solar_cell_0.5_μm_thick_by_direct_absorption_percent": 7.9}, "structure": {"cell": {"a": 7.615, "b": 4.474, "c": 7.803, "beta": 109.24}, "sites": [["Ca", "1a", 0, 0, 0], ["Ca", "1e", 0.5, 0.5, 0], ["Pa", "1f", 0, 0.5, 0.5], ["Sc", "1g", 0.5, 0, 0.5], ["Bi", "2m", 0.2497, 0, 0.7342], ["Bi", "2n", 0.2602, 0.5, 0.2704]], "relaxed_in": "r²SCAN+rVV10", "starting_structure": "a calculated one from the Alexandria database"}, "ground_state": {"method": "r²SCAN+rVV10", "program": "dft", "energy_above_hull_meV_per_atom": 14, "magnetic_order": "none"}, "notes_on_the_results": {"notes": ["Spin–orbit coupling takes much of HSE06's gap, so this spectrum, which lacks it, may be far from the real one.", "Every transition is moved down by 0.02 eV, which makes the least direct gap 0.38 eV, as in HSE06. That is also its band gap.", "The transition across r²SCAN+rVV10's least direct gap, at Γ, is weak: its Kane energy 2|p|²/m is 0.22 eV, as a mean over polarisations. That is summed over the 2 transitions within about 0.03 eV of the lowest. The first transition at that point whose mean Kane energy is 1 eV or more lies 0.88 eV higher.", "Some polarisation reaches 1 per μm at 0.48 eV, and at 0.80 eV all of them do, a spread of 0.31 eV. The first polarisation lies at 54° from c and the last at 19° from c, 74° apart.", "Up to 7 eV, the mean ε₂, smoothed by 0.1 eV, has peaks of 23 at 1.5 eV and 12 at 4.3 eV.", "Light of 589 nm lies above the direct gap, so the index there is the real part of a complex one, which we haven't tested and which can change fast with the wavelength. The mean index doesn't rise from 656 nm to 486, where it is 3.68 and 2.72, so it has no Abbe number.", "Sunlight (AM1.5G) offers 67.1 mA/cm² above the band gap of 0.38 eV, of which a film 500 nm thick on a mirror, with no reflection at its front, absorbs 61.8. With only the radiative loss of a perfect absorber with that gap, a film's efficiency would be 7.9%.", "Spin–orbit coupling, which is left out, leaves little or no band gap, and may move the onsets too. A solar cell's efficiency could be far from this one."]}, "run_times": {"this_property": ["HSE06 single point with band energies (8 atoms, 54 k-points, bands at 8 k-points): 3.4 min on 16 vCPUs (Intel Xeon).", "r²SCAN+rVV10 single point with independent-particle optics (8 atoms, 140 k-points, 70-point k-mesh for the optics, 124 bands, k·p interpolation between the k-points): 1.9 min on 4 vCPUs (Intel Xeon).", "r²SCAN+rVV10 single point with independent-particle optics (8 atoms, 140 k-points, 1 k-point for the optics, 39 empty bands): 79 s on 4 vCPUs (Intel Xeon).", "Together these used 67 vCPU-minutes."]}}